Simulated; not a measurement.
{"formula": "La12Fe6Bi", "space_group": "Im-3", "property": "plasma frequency and Fermi velocity", "method": {"name": "r²SCAN", "program": "The DFT code and BoltzTraP2 26.3.1", "known_error": "In our tests on 28 metals, its plasma frequencies missed the measured ones by 13% in the median and were mostly too high, most of all in the magnets Fe and FeSn, at 1.7 and 2.6 times the measured."}, "notes": ["BoltzTraP2 interpolated the bands from 1136 irreducible k-points. The sums over the Fermi surface are at 300 K, without spin–orbit coupling, averaged over magnetic domains. The plasma frequency is Drude's, unscreened. All electrons are taken to have one mean free path λ, which isn't calculated. Correlations that make electrons heavier are left out.", "These are the figures of the magnetic order that is given, and can change much with that order.", "The remaining notes are on the crystal's structure and ground state.", "r²SCAN puts the magnetic metals Cr, Fe and Co too low in energy beside many of their compounds, so one that has been made can seem unstable, most of all where that element is among its competing phases.", "A non-collinear magnetic order, of which none was calculated, may be lower.", "r²SCAN can give a metal moments that are too large, or that the real one lacks, and can choose the wrong order."], "caution": "The crystal's structure or ground state is in some doubt; see the notes after the results.", "structure": {"cell": {"a": 10.367}, "sites": [["La", "24g", 0, 0.1971, 0.305], ["Fe", "12e", 0.1081, 0, 0.5], ["Bi", "2a", 0, 0, 0]], "relaxed_in": "r²SCAN", "starting_structure": "a guess, made by putting other elements into a known structure and scaling its cell"}, "values": {"plasma_frequency_eV": 1.76, "rms_fermi_velocity_1e5_m_per_s": 2.05, "resistivity_times_mean_free_path_1e-16_ohm_m2": 35.9, "spin_polarisation_of_current_percent": 17}, "ground_state": {"method": "r²SCAN", "program": "dft", "energy_above_hull_meV_per_atom": 166, "magnetic_order": "ferrimagnetic", "kind_of_order_is_decided_in_this_method": false}, "notes_on_the_results": {"notes": ["The mean plasma frequency is 1.35 eV for the majority spin and 1.13 eV for the minority spin, which add in squares. In these sums the two spins have 0.35 and 0.47 states per eV and atom, with root-mean-square velocities of 2.41 and 1.74 × 10⁵ m/s. With one relaxation time, the current's spin polarisation is 17%, in favour of the majority spin.", "The remaining notes are on the crystal's structure and ground state.", "The magnetic order is undecided, since the lowest states are too close to rank with confidence.", "In its magnetic order, a distortion strains the crystal by up to 2.1% and shifts atoms by up to 0.10 Å, which is averaged out in the structure that is given."]}, "run_times": {"this_property": ["r²SCAN single point with band energies, 12 runs (19 atoms, 6×6×6 k-mesh, spin-polarised): from 2.5 min (bands at 38 k-points) to 7.4 min (bands at 320 k-points) on 16 vCPUs (Intel Xeon), summing to 54 min.", "BoltzTraP2, band interpolation and Boltzmann transport, 5 runs (19 atoms, 25 bands): from 4 s (38 irreducible k-points) to 13 s (1,136 irreducible k-points) on 4 vCPUs, summing to 32 s.", "Together these used 14 vCPU-hours."]}}